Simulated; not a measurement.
{"formula": "(NH4)2C6O8N6", "space_group": "C2/m", "property": "Bader charges", "method": {"name": "r²SCAN+rVV10, with Bader's analysis of the density", "program": "our DFT code", "known_error": "In our tests on over 100 crystals, our DFT code's and VASP's mean charges of an element differed by 0.01 e in the median, and by about 0.3 e at most, in perchlorates, where our DFT code's match a calculation with all the electrons."}, "notes": ["Sites are numbered by element in the order of the structure's list, and are given only where an element's atoms differ by 0.05 e or more.", "A Bader charge is not an oxidation state: in a salt it's usually smaller, and in an alloy it also counts how the atoms share the space.", "Our own script averages the atoms' charges, and gives any maximum of the density on a bond between two like atoms of a non-metal or metalloid to those atoms."], "caution": "The crystal's structure or ground state is in some doubt; see the notes after the results.", "values": {"mean_charges_e": {"C": 0.64, "H": 0.51, "O": -0.52, "N": -0.46}, "charges_of_unlike_sites_e": {"C1": 0.02, "C2": 0.95, "N1": -1.23, "N2": -1.17, "N3": 0.27}, "mean_basin_volumes_Å3": {"C": 8.4, "H": 2.5, "O": 14.8, "N": 10.7}}, "structure": {"cell": {"a": 12.098, "b": 9.772, "c": 5.105, "beta": 114.48}, "sites": [["C", "4g", 0, 0.0731, 0], ["C", "8j", 0.0795, 0.1098, 0.8693], ["H", "4i", 0.2449, 0, 0.6521], ["H", "4i", 0.3958, 0, 0.7839], ["H", "8j", 0.1814, 0.413, 0.5162], ["O", "8j", 0.0586, 0.3424, 0.8246], ["O", "8j", 0.1845, 0.2421, 0.683], ["N", "4i", 0.1261, 0, 0.7958], ["N", "4i", 0.3189, 0, 0.598], ["N", "8j", 0.109, 0.2389, 0.7909]], "relaxed_in": "r²SCAN+rVV10", "starting_structure": "a measured one from the Crystallography Open Database"}, "ground_state": {"method": "r²SCAN+rVV10", "program": "our DFT code", "energy_above_hull_meV_per_atom": 527, "magnetic_order": "none"}, "notes_on_the_results": {"notes": ["The remaining notes are on the crystal's structure and ground state.", "Its volume ends 5% smaller than in the measured structure from which it began. The calculation leaves out thermal and zero-point expansion.", "In our tests on crystals of molecules, so narrow a gap in r²SCAN+rVV10 was typically 25 to 40% narrower than HSE06's, which may itself be too narrow."]}, "run_times": {"this_property": ["Our DFT code, r²SCAN+rVV10 single point with Bader charges (30 atoms, 144 k-points): 13 s on 16 vCPUs (AMD EPYC)."]}}